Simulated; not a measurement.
{"formula": "CaAg2RuF8", "space_group": "P2/m", "property": "magnetic ordering temperature, exchange couplings and magnons", "method": {"name": "r²SCAN fit to collinear orders' energies, with a classical Monte Carlo", "program": "The DFT code and UppASD 6.0.2", "known_error": "On insulators in our tests, it came within a quarter of the measured ordering temperature for 8 of 17, and was mostly too high."}, "notes": ["The couplings are from the energies of collinear orders, with the relaxed crystal held. 14 runs were made, in cells of up to 24 atoms. The k-meshes have 60 to 72 points.", "The magnons are from linear spin-wave theory without anisotropy.", "The Curie–Weiss temperature is much rougher than an ordering temperature, and can have the wrong sign where couplings compete.", "A coupling's neighbours are the number of such pairs that an atom of its first site has, on average.", "With the same couplings, quantum spins S would have mean-field and Curie–Weiss temperatures (S + 1)/S times as large as these classical ones.", "The remaining notes are on the crystal's structure and ground state.", "r²SCAN can choose the wrong magnetic order, or give one to a crystal that really has none."], "caution": "Some of these results are doubtful; see the notes after them.", "values": {"neel_temperature_K": 7.0, "mean_field_temperature_K": 10, "curie_weiss_temperature_K": -5.2, "model_keeps_the_order": true, "magnon_bandwidth_meV": 3.4, "fastest_magnon_speed_km_per_s": 1.9, "slowest_magnon_speed_km_per_s": 0.76, "mean_spins_with_what_they_induce_μB": {"Ru": 2.0}, "chief_couplings": [{"pair": "Ru–Ru", "distance_Å": 4.36, "neighbours": 2, "spins": "opposed", "J_meV": -0.18}, {"pair": "Ru–Ru", "distance_Å": 5.66, "neighbours": 2, "spins": "parallel", "J_meV": 0.34}, {"pair": "Ru–Ru", "distance_Å": 6.88, "neighbours": 2, "spins": "opposed", "J_meV": -0.69}, {"pair": "Ru–Ru", "distance_Å": 7.06, "neighbours": 2, "spins": "opposed", "J_meV": -0.13}]}, "structure": {"cell": {"a": 4.362, "b": 7.057, "c": 5.662, "beta": 94.44}, "sites": [["Ag", "2i", 0, 0.2517, 0], ["Ca", "1g", 0.5, 0, 0.5], ["Ru", "1h", 0.5, 0.5, 0.5], ["F", "2m", 0.0698, 0, 0.2659], ["F", "2n", 0.1357, 0.5, 0.2971], ["F", "4o", 0.3849, 0.2872, 0.6996]], "relaxed_in": "r²SCAN", "starting_structure": "a calculated one from the Alexandria database"}, "ground_state": {"method": "r²SCAN", "program": "dft", "energy_above_hull_meV_per_atom": 64, "magnetic_order": "antiferromagnetic"}, "notes_on_the_results": {"notes": ["They are fitted to E = −Σ J e·e over pairs of unit vectors, so a positive J favours parallel spins. There are 5 couplings, out to 8.3 Å, which take in those of longer bonds. Of the couplings, 1 is too small to tell from none, and taken as none. The fit has no separate term for one bond within that reach, at 7.41 Å, so its coupling is either missing or taken in by others. The fit misses the energies by 0.06 meV per spin, where those energies span 2.3 meV per spin. So large a misfit could hide weak couplings that matter, so the results are rough.", "All of one atom's couplings add up to: Ru +2.69 meV. In such a sum each counts as positive where it favours this order. In the model, parallel spins lie 2.0 meV per spin above this order, with the structure held.", "In the model this order is stable against every small turn, so no spiral, canting or other order lies lower.", "The remaining notes are on the crystal's structure and ground state.", "The crystal's relaxation moved far from the starting structure.", "Without a U, the gap in r²SCAN of a compound with moments on an open d shell can be several times too narrow.", "The ground state leaves out spin–orbit coupling, which is strong on Ru, and can change or remove the moments, and with them the order and any gap."]}, "run_times": {"this_property": ["r²SCAN single point, 14 runs (24 atoms, spin-polarised): from 12 s to 24 s (both of those: 60 k-points) on 16 vCPUs (AMD EPYC), summing to 4.1 min.", "UppASD, classical Heisenberg Monte Carlo temperature scan with the model's ground state and spin waves (2 spins and 8 couplings per cell, supercells of some thousands of spins): 13 s on 16 vCPUs (Intel Xeon).", "Together these used 69 vCPU-minutes."]}}